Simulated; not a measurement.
{"formula": "SrAgAlSn2", "space_group": "I-4m2", "property": "optical response and colour of a metal", "method": {"name": "r²SCAN", "program": "dft", "known_error": "In our tests on 21 metals, its reflectance near 633 nm missed the measured one by 4 percentage points in the median, but by 19 to 28 in copper, TiN and AuAl₂, and in an earlier test by 38 in VN."}, "notes": ["The spectrum is that of independent particles, without local fields or spin–orbit coupling. The free electrons' damping isn't calculated, but taken as 0.1 eV. The transitions between bands are smeared by 0.1 eV, and their lifetimes, which would smooth peaks and dips, are left out.", "A reflectance is a flat surface's at normal incidence, and the colour is that of its mirror reflection in daylight. They and ε are means over polarisations. The film is free-standing and has that mean ε, and the sunlight is AM1.5G. The sphere is far smaller than the wavelength, and a value for a range is a mean over photon energy. The dip is the lowest clear local minimum from 390 to 750 nm, and its place is only rough.", "r²SCAN puts the filled d bands of Ag too high, so any transitions from them begin too low, in a true metal by some tenths of an eV.", "The lowest plasmon is taken as the first energy at which ε₁ rises through zero with an ε₂ under 2, or under 5 if that zero is sharp. The strongest peak of energy loss can lie far higher. Over 8 eV ε₁ often grazes zero, so the plasmon can be many eV wide, and another zero could have counted. Its energy hasn't been tested against measurement."], "structure": {"cell": {"a": 4.712, "c": 11.679}, "sites": [["Sr", "2a", 0, 0, 0], ["Ag", "2c", 0, 0.5, 0.25], ["Al", "2d", 0, 0.5, 0.75], ["Sn", "4e", 0, 0, 0.3785]], "relaxed_in": "r²SCAN", "starting_structure": "a calculated one from the Alexandria database"}, "values": {"unscreened_plasma_energy_of_free_electrons_eV": 3.36, "least_unscreened_plasma_energy_over_polarisations_eV": 2.8, "polarisation_of_plasmon_and_onset": "across c", "lowest_plasmon_eV": 12.29, "interband_onset_eV": null, "reflectance_percent": {"450 nm": 56, "550 nm": 60, "633 nm": 54, "650 nm": 52}, "permittivity_at_633_nm": {"ε1": 11, "ε2": 24}, "dip_in_reflectance": {"wavelength_nm": 410, "reflectance_percent": 54}, "interband_ε2": {"0.5 eV": 37, "0.75 eV": 22, "1 eV": 16, "1.25 eV": 18, "1.5 eV": 25, "2 eV": 26, "3 eV": 17, "5 eV": 4.9}, "colour_CIELAB": {"L*": 81, "a*": -3, "b*": 2, "C*": 4}, "sunlight_absorbed_by_an_opaque_piece_percent": 45, "daylight_through_a_10_nm_film_percent": 16, "width_of_hyperbolic_range_eV": 0.0, "absorption_of_a_small_sphere_in_water_um2_per_um3": {"400 to 700 nm": 12, "700 to 1350 nm": 5.8}, "mean_interband_ε2_from_800_to_2500_nm": 21}, "ground_state": {"method": "r²SCAN", "program": "dft", "energy_above_hull_meV_per_atom": 68, "magnetic_order": "none"}, "notes_on_the_results": {"notes": ["The free electrons' plasma energy is 3.36 eV (3.6 across c and 2.8 along c). The plasmon is given for light polarised across c, where the crystal conducts best. That polarisation's ε₁ first rises through zero at 1.13 eV, but with an ε₂ of 14 that is too damped to count as a plasmon. The lowest zero that is sharp, or has little loss, is the plasmon at 12.29 eV.", "Up to 8 eV, the mean ε₂ of the transitions between bands has a local peak of 30 at 2.1 eV. For light polarised across c, the ε₂ of the transitions between bands is already over 1 at 0.3 eV, the lowest energy that is looked at, so no onset is given. A clear window, in which it stays under 1 just above the plasmon, is looked for only where the plasmon lies under 5 eV.", "At 633 nm, by axis, ε is 18 + 19i across c and −2.6 + 34i along c. Depending on the polarisation, it reflects 49% across c and 63% along c, a contrast of 14 points.", "Between 0.5 and 5 eV, a small sphere of it in water absorbs with its most prominent peak at 1.64 eV, where its cross-section for each volume is 6.2 μm² per μm³ and ε is 8.0 + 13i for the polarisation that absorbs most. By 5 eV that cross-section has risen further, to 104. The sphere's plasmon needs ε₁ near −3.5 and a small ε₂.", "From 0.50 eV to 1.12 eV, ε₁ is negative for one polarisation and positive for another, and that is the widest of several such stretches. But to count as hyperbolic it has to be larger in size than ε₂ in both, and no such range is 0.05 eV wide. Within that stretch it comes nearest at 0.80 eV, where ε is −18 + 22i across c and 17 + 21i along c."]}, "run_times": {"this_property": ["r²SCAN single point with independent-particle optics (5 atoms, 512 k-points, 73 bands, k·p interpolation between the k-points): 54 s on 4 vCPUs (AMD EPYC)."]}}